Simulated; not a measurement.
{"formula": "CsLiAc2S4", "space_group": "Cmcm", "property": "refractive index and optical absorption", "method": {"name": "r²SCAN+rVV10 by independent particles, moved to HSE06's gap, without excitons, local fields, phonons or spin–orbit coupling", "program": "dft", "known_error": "In our tests on 54 crystals with direct gaps over 1.2 eV, it missed the refractive index measured below the gap by 3% on average, while Abbe numbers were about a quarter too high, and absorption near the edge was often only half the measured."}, "notes": ["The onsets share the error of HSE06's gap. In our tests on 150 semiconductors to which it gave 1 to 4 eV, HSE06 missed the measured gap by 0.3 eV on average, and was up to about 1 eV too narrow in ionic ones.", "Coordinates of k are in the reciprocal axes of the conventional cell.", "The remaining notes are on the crystal's structure and ground state.", "The gap in r²SCAN+rVV10 is typically 20 to 30% too narrow, by our tests."], "values": {"refractive_index_at_long_wavelengths": 2.12, "electronic_permittivity": 4.51, "refractive_index_at_589_nm": 2.21, "refractive_index_at_589_nm_by_polarisation": {"along a": 2.23, "along b": 2.19, "along c": 2.21}, "birefringence_at_long_wavelengths": 0.031, "birefringence_at_589_nm": 0.039, "abbe_number": 17, "onset_of_direct_absorption_at_1_per_μm_eV": 3.57, "onset_above_band_gap_eV": 0.51, "onset_of_direct_absorption_at_10_per_μm_eV": 4.25, "direct_absorption_at_589_nm_per_μm": 0, "efficiency_of_an_ideal_solar_cell_0.5_μm_thick_by_direct_absorption_percent": 1.1}, "structure": {"cell": {"a": 4.385, "b": 14.768, "c": 14.851}, "sites": [["Cs", "4c", 0, 0.1045, 0.25], ["Li", "4c", 0, 0.8295, 0.25], ["Ac", "8f", 0, 0.3664, 0.0588], ["S", "4a", 0, 0, 0], ["S", "4c", 0, 0.4136, 0.25], ["S", "8f", 0, 0.2577, 0.6098]], "relaxed_in": "r²SCAN+rVV10", "starting_structure": "a calculated one from the Alexandria database"}, "ground_state": {"method": "r²SCAN+rVV10", "program": "dft", "energy_above_hull_meV_per_atom": 9, "magnetic_order": "none"}, "notes_on_the_results": {"notes": ["Every transition is moved up by 0.56 eV, which makes the least direct gap 3.10 eV, as in HSE06. The band gap in HSE06 is 3.06 eV, and without phonons nothing is absorbed between the two.", "The transition across r²SCAN+rVV10's least direct gap, at a point near k = (0, 1, 0.22), is weak: its Kane energy 2|p|²/m is 0.01 eV, as a mean over polarisations (0.00 along a, 0.03 along b and 0.00 along c). The first transition at that point whose mean Kane energy is 1 eV or more lies 0.58 eV higher.", "Direct absorption that is under 1 per μm, but can still matter in a thick piece, begins at the least direct gap of 3.10 eV.", "Some polarisation reaches 1 per μm at 3.55 eV, and at 3.86 eV all of them do, a spread of 0.31 eV. By axis, it is first reached at 3.55 eV along a, 3.58 eV along b and 3.86 eV along c.", "Up to 10 eV, the mean ε₂, smoothed by 0.1 eV, has a peak of 7.3 at 7.1 eV.", "Sunlight (AM1.5G) offers 1.6 mA/cm² above the band gap of 3.06 eV, of which a film 500 nm thick on a mirror, with no reflection at its front, absorbs 0.4. With only the radiative loss of a perfect absorber with that gap, a film's efficiency would be 1.1%."]}, "run_times": {"this_property": ["HSE06 single point with band energies (16 atoms, 24 k-points, bands at 5 k-points): 28 s on 32 vCPUs (Intel Xeon).", "r²SCAN+rVV10 single point with independent-particle optics, 2 runs (16 atoms, 48 k-points): 3.0 min (1 k-point for the optics, 84 empty bands) and 40 min (133 empty bands, k·p interpolation between the k-points) on 4 vCPUs (Intel Xeon).", "Together these used 3.1 vCPU-hours."]}}